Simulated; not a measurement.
{"formula": "ZrP2S7", "space_group": "Fddd", "property": "orbital make-up of the electronic states", "method": {"name": "r²SCAN+rVV10, with Löwdin's projections of the states", "program": "our DFT code", "known_error": "In our tests on 61 crystals, our DFT code and VASP agreed within 0.05 eV on a centre and 1 point on a share nine times in ten, but another choice of orbitals often changes a share by 10 to 60% of itself, and typically moves a centre by 0.1 eV, or by 0.3 for an early metal's d and 0.7 for a metal's p."}, "notes": ["Our DFT code projects the states on free atoms' orbitals, made orthogonal by Löwdin's method, and our own script averages over energy, so counts and shares are approximate.", "A shell's centre is the mean energy of the middle 80% of its filled states, over all its element's atoms, and its marks are the means around their 10% and 90% points. Its count includes its share of the bonds, so a formally empty shell has one too.", "Energies are from the valence-band top, and states are counted down to −17 eV. A shell may have gaps between its marks, so its centre is a mean and needn't be a level. Weight in a distant band can pull a mark far out, and the centre too.", "The shares of the highest filled and the lowest empty state are means over any states that are degenerate with them. Those within 0.3 eV can differ, since a flatter band nearby can outweigh that state.", "The rest of the states lies in shells that aren't named, such as most elements' outer s, or in no orbital, as between the atoms. Most metals' empty p shells aren't projected on, so their neighbours' counts and shares take in part of that weight.", "The remaining notes are on the crystal's structure and ground state.", "The gap in r²SCAN+rVV10 is typically 20 to 30% too narrow, by our tests."], "values": {"filled_shells": {"Zr 4d": {"electrons_per_atom": 2.6, "centre_eV": null, "lower_mark_eV": null, "upper_mark_eV": -0.9}, "P 3p": {"electrons_per_atom": 2.8, "centre_eV": null, "lower_mark_eV": null, "upper_mark_eV": -3.6}, "S 3p": {"electrons_per_atom": 4.5, "centre_eV": -2.56, "lower_mark_eV": -6.2, "upper_mark_eV": -0.6}}, "shares_within_0.3_eV_of_the_valence_band_top_percent": {"S 3p": 93, "Zr 4d": 2, "P 3p": 1, "the rest": 4}, "shares_within_0.3_eV_of_the_conduction_band_bottom_percent": {"Zr 4d": 66, "S 3p": 20, "P 3p": 3, "the rest": 12}, "shares_of_the_highest_filled_state_percent": {"S 3p": 95, "Zr 4d": 1, "P 3p": 1, "the rest": 3}, "shares_of_the_lowest_empty_state_percent": {"Zr 4d": 74, "S 3p": 13, "P 3p": 5, "the rest": 8}}, "structure": {"origin_choice": 2, "cell": {"a": 8.622, "b": 14.912, "c": 29.794}, "sites": [["Zr", "16g", 0.125, 0.125, 0.0152], ["P", "32h", 0.1294, 0.317, 0.182], ["S", "16f", 0.125, 0.4011, 0.125], ["S", "32h", 0.0318, 0.2836, 0.4242], ["S", "32h", 0.0751, 0.0039, 0.9474], ["S", "32h", 0.0889, 0.3441, 0.732]], "relaxed_in": "r²SCAN+rVV10", "starting_structure": "a calculated one from the Materials Project"}, "ground_state": {"method": "r²SCAN+rVV10", "program": "our DFT code", "energy_above_hull_meV_per_atom": 0, "magnetic_order": "none"}, "notes_on_the_results": {"notes": ["Part of Zr 4d lies far down, among the s bands, which pull its lower mark down to −9.6 eV, and can pull its centre too, which comes out at −2.90 eV, so neither is given as a value.", "Part of P 3p lies far down, among the s bands, which pull its lower mark down to −13.3 eV, and can pull its centre too, which comes out at −7.74 eV, so neither is given as a value."]}, "run_times": {"this_property": ["Our DFT code, r²SCAN+rVV10 single point with density of states (40 atoms, 4×4×4 k-mesh, 8×8×8 k-mesh for the density of states): 2.5 min on 16 vCPUs (AMD EPYC)."]}}